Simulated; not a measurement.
{"formula": "C4H13NO6P2Zn", "space_group": "P-1", "property": "lattice thermal conductivity", "of": {"temperature_K": 300}, "method": {"name": "the phonons' Boltzmann equation with three-phonon, four-phonon and isotope scattering, and wave-like tunnelling between branches, on forces from r²SCAN+rVV10", "program": "The DFT code, phono3py 4.13 and FourPhonon 1.3, with our own scripts for the force constants", "known_error": "In our tests near 300 K, some in PBEsol, crystals that were too anharmonic for this method or had imaginary modes came out at 0.3 to 4 times the measured value."}, "notes": ["An element's sites are numbered in the order in which the structure lists them.", "Wavevectors q are in the reciprocal axes of the conventional cell.", "The remaining notes are on the crystal's structure and ground state.", "The gap in r²SCAN+rVV10 is typically 20 to 30% too narrow, by our tests."], "caution": "Some of these results are doubtful; see the notes after them.", "structure": {"cell": {"a": 4.802, "b": 9.891, "c": 10.291, "alpha": 94.08, "beta": 97.98, "gamma": 90.57}, "sites": [["N", "2i", 0.1504, 0.0557, 0.1905], ["H", "2i", 0.0593, 0.4176, 0.3471], ["H", "2i", -0.0084, 0.0608, 0.2485], ["H", "2i", 0.0974, 0.6247, 0.2287], ["H", "2i", 0.066, 0.4841, 0.9037], ["H", "2i", 0.1059, 0.1194, 0.114], ["H", "2i", 0.1583, 0.9579, 0.1508], ["H", "2i", 0.1839, 0.6761, 0.7683], ["H", "2i", 0.2618, 0.579, 0.4858], ["H", "2i", 0.3118, 0.3953, 0.6527], ["H", "2i", 0.3384, 0.0826, 0.2482], ["H", "2i", 0.32, 0.7267, 0.0068], ["H", "2i", 0.4676, 0.3408, 0.4013], ["H", "2i", 0.5032, 0.4904, 0.7888], ["Zn", "2i", 0.3504, 0.1116, 0.6288], ["C", "2i", 0.1068, 0.4073, 0.827], ["C", "2i", 0.1658, 0.5988, 0.6859], ["C", "2i", 0.292, 0.4681, 0.7362], ["C", "2i", 0.3041, 0.6498, 0.5732], ["P", "2i", 0.1809, 0.8135, 0.5288], ["P", "2i", 0.2347, 0.2608, 0.9079], ["O", "2i", 0.001, 0.2097, 0.9785], ["O", "2i", 0.1406, 0.1914, 0.4827], ["O", "2i", 0.2666, 0.8484, 0.3973], ["O", "2i", 0.3039, 0.9155, 0.6441], ["O", "2i", 0.3391, 0.1554, 0.8126], ["O", "2i", 0.5044, 0.6924, 0.986]], "relaxed_in": "r²SCAN+rVV10", "starting_structure": "a measured one from the Crystallography Open Database"}, "values": {"conductivity_W_per_m_K": null}, "ground_state": {"method": "r²SCAN+rVV10", "program": "dft", "energy_above_hull_meV_per_atom": 24, "magnetic_order": "none"}, "notes_on_the_results": {"notes": ["The conductivity isn't settled, since the calculation gives its phonons a mean width of 37.5% of their frequencies, counting none as over 100%, which is too wide for the method, whose limit is 8%. That width may be the method's error, since the crystal has stiff bonds, with phonons up to 3378 cm⁻¹, and where such bonds swing, as in a molecular ion, this method can overstate four-phonon scattering. Without four-phonon scattering, whose calculated rates are unsure once they are so high, the mean width would be 4.4%. The fitted force constants give no imaginary phonon.", "The mesh of phonons is too coarse for it. Much of the heat would pass by tunnelling between modes, which this method overestimates in a crystal of weakly bound layers, chains or molecules. The solution itself came to 1.53 W/(m K), as a mean over directions. That and the figures below may be far off, and count as no values. In our tests, crystals that were too anharmonic mostly came out at 0.4 to 0.9 times their measured conductivities, but CuI at 4 times. The force constants were fitted to the forces in 142 randomly displaced supercells, with Born charges found by perturbation theory with r²SCAN.", "By direction, the solution came to 1.70 W/(m K) along a, 1.32 along b and 1.46 along c, and its principal values are 1.09, 1.51 and 1.98. The lowest lies 36° from b. The lowest isn't settled, since much of it is tunnelling between modes, which this method overestimates across weakly bound layers or chains.", "The heat capacity is 1.91 MJ/(m³ K). In displacements as large as classical thermal motion's, the cubic forces are 15% of the harmonic ones. The strongest bonds set that figure, which says little of a loosely held atom. Over all the modes, most of which carry little heat, the phonons' widths are on average 37.5% of their frequencies, and would be 4.4% without four-phonon scattering. Four-phonon collisions make 56% of the scattering of those that carry the heat.", "Half of the heat is carried by phonons below 38 cm⁻¹, and nine tenths below 189, in a spectrum that reaches 3378 and whose widest gap runs from 1738 to 2979. Half is carried by free paths of over 2.5 nm, in modes that hold 0.52% of the heat capacity. Half is carried by phonons that are faster than 2.2 km/s, and half by those that live longer than 1.3 ps. These medians follow whichever modes still carry the heat, so more scattering can raise them.", "By frequency, in steps of 50 cm⁻¹ from zero, the shares of the heat are 65, 20, 4, 1, 2, 2, 0 and 1%, with 5% above 400. By branch, counted from the lowest at each wavevector, the first 6 carry 16, 26, 27, 9, 1 and 1%, and the other 156 together 19%.", "These are the 8 modes with the largest shares of the heat on this mesh of 81 wavevectors, each with its number of equivalent wavevectors, its frequency, speed and lifetime, and their joint share: branch 3 at q = (1/9, 0, 0), ×2, 36 cm⁻¹, 4.4 km/s, 5.4 ps, 20.9%; branch 2 at q = (1/9, 0, −1/3), ×2, 32 cm⁻¹, 2.9 km/s, 2.3 ps, 5.8%; branch 2 at q = (1/9, 1/3, −1/3), ×2, 39 cm⁻¹, 2.7 km/s, 2.0 ps, 4.0%; branch 2 at q = (1/9, 0, 0), ×2, 17 cm⁻¹, 2.4 km/s, 2.7 ps, 3.0%; branch 3 at q = (−1/9, 1/3, 1/3), ×2, 45 cm⁻¹, 2.5 km/s, 1.7 ps, 2.7%; branch 1 at q = (0, 0, 1/3), ×2, 17 cm⁻¹, 1.2 km/s, 4.9 ps, 2.4%; branch 2 at q = (0, 1/3, 0), ×2, 27 cm⁻¹, 1.9 km/s, 1.5 ps, 2.0%; branch 1 at q = (1/9, 0, 0), ×2, 14 cm⁻¹, 2.1 km/s, 2.2 ps, 1.9%. The modes nearest Γ also stand for the longer waves that the mesh misses, so their shares, and those of the lowest frequencies, depend on the mesh. The four-phonon rates are sampled at random, so the lifetime and share of a mode that is scattered mostly that way can be far off.", "It would be 25% higher without four-phonon scattering, the same with one isotope of each element, and the same by relaxation times, which treat every collision as resisting the flow. Tunnelling between modes gives 91% of it, or 1.4 W/(m K), which is left out of the shares of the heat above. In grains of 100 nm, whose walls scatter every phonon, it is 1.52 W/(m K), or 99% as much. That includes 1.4 W/(m K) of tunnelling, which was calculated again with the walls' scattering added to the modes' widths. Of the heat in those grains, tunnelling aside, half is carried below 39 cm⁻¹ and nine tenths below 210, and the lowest three branches carry 68%. Tunnelling isn't calculated again for the mean values without four-phonon scattering and with one isotope of each element, but is held at 1.4 W/(m K).", "By the fitted force constants, the lowest optical mode at Γ is 51 cm⁻¹, moving the atoms mostly along a, with 49% of its kinetic energy on O (19% on O6 and 16% on O1), 29% on P (27% on P2) and 12% on C; and the lowest mode of the waves that double the cell, at q = (0, 0, 1/2), is 20 cm⁻¹, moving the atoms mostly along a, with 32% of its kinetic energy on O, 22% on Zn, 21% on P (11% on P1 and 11% on P2) and 16% on C. Under 40 cm⁻¹ the fit can be off by tens of cm⁻¹, and can hide a weak instability. A mode can be low because its atoms are heavy, so these shares needn't show which atom is held most loosely.", "At 300 K its phonons are strongly damped. Heat then also shifts their frequencies, which is left out, and can change the value by a third or more. The widths and the four-phonon share may be too high, and the conductivity too low, since the crystal has stiff bonds, with phonons up to 3378 cm⁻¹, and where such bonds swing, as in a molecular ion, this method can overstate four-phonon scattering. Hydrogen's zero-point motion is large, and its effect on the force constants is left out. In our test, r²SCAN gave LiH 1.5 times its measured conductivity, and NaH 3 times a pressed pellet's.", "In its harmonic spectrum, by frozen waves, a mode at Γ or on the zone's boundary is too soft, beside the calculation's noise, to be sure of its frequency or that it's real."]}, "run_times": {"this_property": ["Drawing of randomly displaced supercells: 17 s on 4 vCPUs (AMD EPYC).", "r²SCAN+rVV10 single point, 146 runs: from 8 s (162 atoms, 4 k-points) to 61 s (270 atoms, 4 k-points) on 16 vCPUs, summing to 61 min.", "r²SCAN DFPT permittivity and Born charges with their ground state (54 atoms, 20 k-points, further k-points of its own for the field's response): 31 s on 16 vCPUs (Intel Xeon).", "phono3py and FourPhonon, phonon Boltzmann transport with three-phonon scattering and randomly sampled four-phonon processes, after a fit of force constants to given forces (54 atoms, 81 three-phonon q-points): 2.1 h on 16 vCPUs (AMD EPYC).", "Together these used 51 vCPU-hours."]}}